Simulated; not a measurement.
{"formula": "Sr2ZnN2", "space_group": "I4/mmm", "property": "infrared spectrum", "method": {"name": "r²SCAN, from the harmonic vibrations at Γ and the Born charges", "program": "dft", "known_error": "In our tests of r²SCAN on 200 measured infrared and Raman lines of 41 crystals, half of the frequencies were within 1.6% and nine in ten within 7%, soft ones worst, but no intensity was compared with a measurement."}, "notes": ["By symmetry, the optical modes are 2A1g + 2Eg, seen in Raman spectra alone; and 2A2u + 2Eu, seen in infrared spectra alone.", "The lines are at their harmonic, transverse frequencies. Stability away from Γ wasn't calculated. Intensities are areas, averaged over directions and for a mole of the formula as it's written. A relative one has the largest as 100, and is null where symmetry forbids the line. Brackets give the direction of the field that is absorbed. Only the main shares of the kinetic energy are given. A line with no motion named may still stretch bonds.", "The remaining notes are on the crystal's structure and ground state.", "The gap in r²SCAN is typically 20 to 30% too narrow, by our tests."], "structure": {"cell": {"a": 3.853, "c": 12.778}, "sites": [["Sr", "4e", 0, 0, 0.3415], ["Zn", "2a", 0, 0, 0], ["N", "4e", 0, 0, 0.1424]], "relaxed_in": "r²SCAN", "starting_structure": "a measured one from the Crystallography Open Database"}, "values": {"infrared_active_lines": 4, "strongest_line_cm-1": 662, "its_intensity_km_per_mol": 1921, "total_intensity_km_per_mol": 4056, "highest_polar_longitudinal_frequency_cm-1": 770, "lines": [{"frequency_cm-1": 112, "symmetry": "Eg", "relative_intensity": null, "raman_active": true, "kinetic_energy": "Sr 92%"}, {"frequency_cm-1": 134, "symmetry": "Eu (⊥ c)", "relative_intensity": 18, "raman_active": false, "kinetic_energy": "Zn 62%, Sr 33%", "motion": "shifts ZnN₂ groups"}, {"frequency_cm-1": 169, "symmetry": "A1g", "relative_intensity": null, "raman_active": true, "kinetic_energy": "Sr 100%"}, {"frequency_cm-1": 195, "symmetry": "A2u (∥ c)", "relative_intensity": 23, "raman_active": false, "kinetic_energy": "Zn 47%, Sr 35%, N 18%", "motion": "shifts ZnN₂ groups"}, {"frequency_cm-1": 200, "symmetry": "Eg", "relative_intensity": null, "raman_active": true, "kinetic_energy": "N 92%", "motion": "turns ZnN₂ groups"}, {"frequency_cm-1": 259, "symmetry": "Eu (⊥ c)", "relative_intensity": 71, "raman_active": false, "kinetic_energy": "N 85%", "motion": "bends ZnN₂ groups"}, {"frequency_cm-1": 662, "symmetry": "A2u (∥ c)", "relative_intensity": 100, "raman_active": false, "kinetic_energy": "N 72%, Zn 28%", "motion": "stretches Zn–N antisymmetrically"}, {"frequency_cm-1": 670, "symmetry": "A1g", "relative_intensity": null, "raman_active": true, "kinetic_energy": "N 100%", "motion": "stretches Zn–N symmetrically"}]}, "ground_state": {"method": "r²SCAN", "program": "dft", "energy_above_hull_meV_per_atom": 0, "magnetic_order": "none"}, "notes_on_the_results": {"notes": ["The Born charges, as means over directions and each element's atoms, are 2.51 for Sr, 0.61 for Zn and −2.82 for N."]}, "run_times": {"this_property": ["r²SCAN DFPT Γ-point phonons, permittivity and Born charges with their ground state (5 atoms, 243 k-points, 400-point k-mesh for the field's response in a reduced basis): 45 s on 16 vCPUs (AMD EPYC)."]}}